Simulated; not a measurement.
{"formula": "SrSn3Se4", "space_group": "Pm", "property": "Seebeck coefficient against doping and temperature", "of": {"carriers": "holes"}, "method": {"name": "Boltzmann equation at a constant relaxation time, on HSE06's bands with spin–orbit coupling, as our own script fitted them to its levels and r²SCAN's", "program": "The DFT code and BoltzTraP2 26.3.1", "known_error": "In our tests on 16 doped crystals with gaps under 1 eV in r²SCAN, it missed 66 measured coefficients by 20 μV/K in the median, and nine in ten by under 70. Our checks add no k-points between the lines that a note describes, so a value can occasionally be off by several times what they show, above all where many bands cross near an edge, as in a supercell."}, "notes": ["Each mass is that of one parabolic band with as many holes and the same conductivity or Seebeck coefficient. Those are of the holes alone, and count the undoped crystal's own among them.", "While one sign of carrier conducts, the coefficient depends on how the relaxation time changes with energy, and not on its length. The second set of values has scattering in proportion to the density of states, which in doped crystals missed measurements by more, nearly always falling short, and sometimes had the wrong sign.", "Doping only moves the Fermi level in the static crystal's bands, which is crude at 10²¹ per cm³. Phonon drag and polarons are left out, and whether the crystal can be so doped or so heated isn't calculated."], "caution": "Some of these results are doubtful; see the notes after them.", "values": {"net_doping_per_cm3": [1e+18, 1e+19, 1e+20, 1e+21], "seebeck_coefficient_microvolt_per_K": {"300 K": [373, 187, 49, null], "600 K": [463, 268, 101, null], "900 K": [445, 328, 156, 87]}, "seebeck_coefficient_with_scattering_by_density_of_states_microvolt_per_K": {"300 K": [316, 133, 23, null], "600 K": [406, 214, 52, null], "900 K": [420, 262, 83, -2]}, "seebeck_coefficient_by_axis_microvolt_per_K": {"best conducting": {"300 K": [384, 197, 54, null], "600 K": [473, 278, 105, null], "900 K": [463, 333, 156, 79]}, "second": {"300 K": [363, 176, 37, null], "600 K": [447, 253, 88, null], "900 K": [439, 313, 146, 92]}, "third": {"300 K": [341, 156, 91, null], "600 K": [480, 294, 170, null], "900 K": [238, 400, 245, 116]}}, "conductivity_over_relaxation_time_1e18_per_ohm_m_s": {"300 K": [0.1, 0.99, 7.4, null], "600 K": [0.086, 0.84, 6.7, null], "900 K": [0.081, 0.71, 6.0, 37]}, "conductivity_over_relaxation_time_by_axis_1e18_per_ohm_m_s": {"best conducting": {"300 K": [0.16, 1.6, 14, null], "600 K": [0.14, 1.4, 12, null], "900 K": [0.14, 1.2, 11, 62]}, "second": {"300 K": [0.14, 1.3, 8.0, null], "600 K": [0.11, 1.0, 7.1, null], "900 K": [0.093, 0.81, 6.3, 38]}, "third": {"300 K": [0.0089, 0.076, 0.54, null], "600 K": [0.0067, 0.064, 0.63, null], "900 K": [0.0098, 0.069, 0.74, 11]}}, "undoped_seebeck_coefficient_microvolt_per_K": {"600 K": -18, "900 K": -38}, "undoped_seebeck_coefficient_with_scattering_by_density_of_states_microvolt_per_K": {"600 K": 196, "900 K": 180}, "undoped_seebeck_coefficient_by_axis_microvolt_per_K": {"best conducting": {"600 K": 63, "900 K": 32}, "second": {"600 K": 81, "900 K": -5}, "third": {"600 K": -717, "900 K": -493}}, "undoped_conductivity_over_relaxation_time_1e18_per_ohm_m_s": {"600 K": 0.0013, "900 K": 0.037}, "undoped_conductivity_over_relaxation_time_by_axis_1e18_per_ohm_m_s": {"best conducting": {"600 K": 0.002, "900 K": 0.059}, "second": {"600 K": 0.0015, "900 K": 0.04}, "third": {"600 K": 0.00044, "900 K": 0.012}}, "undoped_carriers_of_each_sign_per_cm3": {"600 K": 7800000000000000.0, "900 K": 2.6e+17}, "fermi_level_below_the_valence_band_top_eV": {"300 K": [-0.05, 0.02, 0.17, null], "600 K": [-0.16, -0.03, 0.15, null], "900 K": [-0.29, -0.11, 0.12, 0.48]}, "conductivity_mass_in_electron_masses": {"300 K": [0.27, 0.29, 0.38, null], "600 K": [0.33, 0.34, 0.42, null], "900 K": [0.39, 0.4, 0.47, 0.76]}, "seebeck_mass_in_electron_masses": {"300 K": [0.39, 0.4, 0.35, null], "600 K": [0.39, 0.39, 0.39, null], "900 K": [0.42, 0.43, 0.46, 1.0]}, "highest_power_factor_over_relaxation_time_1e10_W_per_m_K2_s": {"300 K": 4.3, "600 K": 15, "900 K": 28}, "doping_at_that_power_factor_per_cm3": {"300 K": 7e+20, "600 K": 1e+21, "900 K": 1e+21}, "seebeck_coefficient_at_that_power_factor_microvolt_per_K": {"300 K": 38, "600 K": 62, "900 K": 87}, "with_a_coefficient_of_at_least_100_microvolt_per_K": {"highest_power_factor_over_relaxation_time_1e10_W_per_m_K2_s": {"300 K": 3.6, "600 K": 7.9, "900 K": 25}, "doping_at_that_power_factor_per_cm3": {"300 K": 2e+19, "600 K": 4e+19, "900 K": 6e+20}, "seebeck_coefficient_at_that_power_factor_microvolt_per_K": {"300 K": 146, "600 K": 161, "900 K": 100}}, "gap_of_these_bands_eV": 0.83}, "structure": {"cell": {"a": 4.446, "b": 4.222, "c": 11.818, "beta": 91.96}, "sites": [["Sr", "1a", 0, 0, 0], ["Sn", "1a", 0.2247, 0, 0.5064], ["Sn", "1b", 0.5238, 0.5, 0.7308], ["Sn", "1b", 0.7349, 0.5, 0.2398], ["Se", "1a", 0.3324, 0, 0.2499], ["Se", "1a", 0.9318, 0, 0.7358], ["Se", "1b", 0.4928, 0.5, 0.9598], ["Se", "1b", 0.8277, 0.5, 0.4642]], "relaxed_in": "r²SCAN+rVV10", "starting_structure": "a calculated one from the Open Quantum Materials Database"}, "ground_state": {"method": "r²SCAN+rVV10", "program": "dft", "energy_above_hull_meV_per_atom": 31, "magnetic_order": "none"}, "notes_on_the_results": {"notes": ["The bands are r²SCAN's, corrected by a fit to HSE06's own levels at 38 k-points. Near the edges the fit misses a point that is left out of it by about 3 meV, on average.", "The bands have a gap of 0.83 eV, against a gap of 0.69 eV in r²SCAN with spin–orbit coupling. HSE06 was made self-consistent on a thin k-mesh, which can widen a narrow gap by about 0.05 eV.", "Within 0.3 eV of their top, the valence bands have maxima at the zone-boundary point k = (0.5, 0, 0) (one valley). Here k is in the reciprocal axes of the conventional cell. Valleys with a barrier of under 15 meV between them count as one. Where two bands cross, the interpolation can make the crossing look like a valley.", "The sums count the calculated bands' states within 1.2 eV of the band edges, with BoltzTraP2's limit on the Fermi function's argument (fd._FD_XMAX) set to 60. For the second set, our script finds the mean squared velocity at each energy in bins of 0.005 meV, on up to eight randomly shifted k-meshes.", "BoltzTraP2 interpolated the bands from 1,990 k-points that symmetry leaves distinct, and misses further points near the edges by about 1 meV. The crystal's lattice planes lie up to 11.8 Å apart, so each k-point near a band edge was put on a line of 16 across the zone, at right angles to those planes. As a check, the sums were repeated with lines of half as many, and with a Fourier series that is smoother from one line to the next, each time with other random shifts. That changes the given tables of Seebeck coefficients and conductivities by 2% or less, with a coefficient's size taken as at least 86 μV/K and at most 500.", "The undoped crystal's own electrons and holes change the coefficient by 10 μV/K or more up to 10¹⁸ per cm³ at 900 K, and the second set's often at heavier doping and lower temperature too. Those values hang on the gap, and on giving electrons and holes the same relaxation time.", "The undoped values hang on the gap, and the coefficient above all on the assumption that electrons and holes have the same relaxation time. At 600 and 900 K the two sets disagree even in its sign, so the bands alone don't settle it. At 600 K they hold only for a perfect crystal, since a real one's defects can outnumber so few carriers. At 300 K so few carriers cross the gap that they aren't given.", "A null Seebeck coefficient at one doping is where the Fermi level would lie over 0.5 eV beyond the gap, which wasn't calculated.", "The values without an axis are for grains of all orientations side by side. In so low a symmetry the axes are the conductivity's principal ones, which are found anew at each doping and temperature. It can conduct under 5% as well along the third as it does at best, so the coefficient there is of little use, and a few carriers of the other sign can set it.", "The highest power factor is sought among the dopings of 10¹⁷ to 10²¹ per cm³ that give the coefficient the carriers' own sign, and leave the Fermi level within 0.5 eV of the gap. At 600 and 900 K it is still rising at one of those limits. At 300, 600 and 900 K its coefficient is under 100 μV/K in size, so the carriers' own conduction of heat would leave a poor thermoelectric.", "The remaining notes are on the crystal's structure and ground state.", "At its size, the gap in r²SCAN+rVV10 is typically 20 to 40% too narrow, by our tests, and can be under half the real one."]}, "run_times": {"this_property": ["r²SCAN single point, 2 runs (8 atoms): 11 s (50 k-points) and 24 s (196 k-points) on 4 vCPUs (Intel Xeon 6975P-C).", "r²SCAN single point with band energies, 3 runs (8 atoms, 100 k-points): from 18 s (bands at 8 k-points) to 64 s (bands at 178 k-points) on 4 vCPUs (Intel Xeon), summing to 1.9 min.", "r²SCAN+SOC single point with band energies, 21 runs (8 atoms, 100 k-points): from 16 s (bands at 10 k-points) to 2.3 min (bands at 122 k-points) on 16 vCPUs, summing to 27 min.", "Gaussian-process model of a hybrid's correction to the bands, 3 runs: 3 to 4 s each on 4 vCPUs (AMD EPYC), summing to 11 s.", "HSE06+SOC single point with band energies, 2 runs (8 atoms, 18 k-points, light settings): 3.1 min (bands at 12 k-points) and 3.8 min (bands at 18 k-points) on 16 vCPUs (AMD EPYC).", "BoltzTraP2, band interpolation and Boltzmann transport (8 atoms, 14 bands, 1,990 irreducible k-points): 1.9 min on 16 vCPUs (AMD EPYC).", "BoltzTraP2, band interpolation and Boltzmann transport, 2 runs (8 atoms, 14 bands): 74 s (1,118 irreducible k-points) and 79 s (1,990 irreducible k-points) on 4 vCPUs (AMD EPYC).", "BoltzTraP2, band interpolation and search for valleys (8 atoms, 14 bands, 534 irreducible k-points): 34 s on 4 vCPUs (AMD EPYC).", "Together these used 10 vCPU-hours."]}}